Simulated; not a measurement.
{"formula": "NaYW2O8", "space_group": "I-4", "property": "spin–orbit splittings at the band edges", "method": {"name": "r²SCAN with spin–orbit coupling", "program": "dft", "known_error": "In our tests on 11 semiconductors with no atom heavier than tellurium, r²SCAN's split-off energies were typically 5% under the measured ones (in Carrier and Wei, arXiv:cond-mat/0403409), while its gaps are usually too narrow, and its spin splittings have had only one test against measurement (Sakano et al., arXiv:1205.3005)."}, "notes": ["The bands, and so the gap, were made self-consistent with spin–orbit coupling, with no atom moved.", "Coordinates of k are in the reciprocal axes of the conventional cell.", "The remaining notes are on the crystal's structure and ground state.", "In a wide-gap oxide of Ti, V, Nb, Ta, Mo or W, the gap in r²SCAN is typically 0 to 15% below the measured edge of absorption, by our tests."], "structure": {"cell": {"a": 5.199, "c": 11.202}, "sites": [["Na", "2a", 0, 0, 0], ["Y", "2c", 0, 0.5, 0.25], ["W", "2b", 0, 0, 0.5], ["W", "2d", 0, 0.5, 0.75], ["O", "8g", 0.1493, 0.2423, 0.4101], ["O", "8g", 0.1647, 0.7427, 0.8335]], "relaxed_in": "r²SCAN", "starting_structure": "a calculated one from the Open Quantum Materials Database"}, "values": {"r²SCAN_gap_without_the_coupling_eV": 4.33, "r²SCAN_gap_with_the_coupling_eV": 4.28, "valence_top_at": "Γ", "conduction_bottom_at": "zone-boundary point k = (0, 0, 1)", "valence_spin_splitting_meV": 0, "valence_spin_splitting_coefficient_α_eV_Å": "under 0.05", "conduction_spin_splitting_meV": 0, "conduction_spin_splitting_coefficient_α_eV_Å": "under 0.05"}, "ground_state": {"method": "r²SCAN", "program": "dft", "energy_above_hull_meV_per_atom": 0, "magnetic_order": "none"}, "notes_on_the_results": {"notes": ["Without the coupling, neither edge is a threefold level that lies clear of the other bands, so no split-off energy is given.", "Spins at the valence edge: the band's two branches lie within 1 meV of each other. Near Γ they have no splitting that is linear in k, or one with a coefficient under 0.05 eV Å.", "Spins at the conduction edge: the band's two branches lie within 1 meV of each other. Near the zone-boundary point k = (0, 0, 1) they have no splitting that is linear in k, or one with a coefficient under 0.05 eV Å. The fit gives about 0.035, which is too small to be resolved here."]}, "run_times": {"this_property": ["r²SCAN+SOC single point with band energies (12 atoms, 75 k-points, with a search for the band edges over many further k-points): 24 s on 16 vCPUs (AMD EPYC)."]}}